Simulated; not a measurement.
{"formula": "Al2Mo3O12", "space_group": "Pbcn", "property": "shifts of the vibrations at Γ with pressure", "method": {"name": "harmonic modes at Γ, from force constants by perturbation theory in r²SCAN, in cells with 2% less and more volume, with the shape and atoms relaxed", "program": "The DFT code, with our own scripts for the modes and their slopes", "known_error": "In our tests on 14 insulators without moments, half of 62 measured slopes, all under 10 cm⁻¹ per GPa, were met within 0.4, and nine in ten within 1.1."}, "notes": ["A Grüneisen parameter is −d ln ν/d ln V, and a slope is that times the frequency over the bulk modulus, both at zero pressure and 0 K.", "Under 50 cm⁻¹ neither a Grüneisen parameter nor a slope counts as a value, since a small error in the forces can change them much.", "In our tests, two codes' Grüneisen parameters differed by up to 0.15 for lines above 170 cm⁻¹, and mostly by up to 0.4 for those from 90 to 150, and none under 90 was compared. For a line near 90 cm⁻¹ that pressure softens fast, they were −5.9 and −4.4.", "Polar modes are taken at their transverse frequencies.", "The remaining notes are on the crystal's structure and ground state.", "In a wide-gap oxide of Ti, V, Nb, Ta, Mo or W, the gap in r²SCAN is typically 0 to 15% below the measured edge of absorption, by our tests."], "caution": "Some of these results are doubtful; see the notes after them.", "values": {"highest_mode_slope_cm-1_per_GPa": 6.4, "highest_mode_gruneisen_parameter": 0.3, "least_gruneisen_parameter_of_modes_from_50_cm-1": null, "modes": [{"frequency_cm-1": 15, "symmetry": "B1g", "allowed_in": "Raman", "gruneisen_parameter": null, "slope_cm-1_per_GPa": null, "kinetic_energy_and_motion": "O 92%"}, {"frequency_cm-1": 58, "symmetry": "B3g", "allowed_in": "Raman", "gruneisen_parameter": null, "slope_cm-1_per_GPa": null, "kinetic_energy_and_motion": "O 73%, Mo 26%"}, {"frequency_cm-1": 67, "symmetry": "Ag", "allowed_in": "Raman", "gruneisen_parameter": null, "slope_cm-1_per_GPa": null, "kinetic_energy_and_motion": "O 57%, Mo 42%"}, {"frequency_cm-1": 68, "symmetry": "Au", "allowed_in": "neither Raman nor infrared", "gruneisen_parameter": -1.2, "slope_cm-1_per_GPa": -1.6, "kinetic_energy_and_motion": "O 47%, Mo 43%"}, {"frequency_cm-1": 75, "symmetry": "B3u", "allowed_in": "infrared", "gruneisen_parameter": -1.2, "slope_cm-1_per_GPa": -1.8, "kinetic_energy_and_motion": "Mo 45%, O 45%"}, {"frequency_cm-1": 80, "symmetry": "B1u", "allowed_in": "infrared", "gruneisen_parameter": -1.2, "slope_cm-1_per_GPa": -1.9, "kinetic_energy_and_motion": "O 50%, Mo 45%"}, {"frequency_cm-1": 80, "symmetry": "B3g", "allowed_in": "Raman", "gruneisen_parameter": null, "slope_cm-1_per_GPa": null, "kinetic_energy_and_motion": "O 58%, Mo 35%"}, {"frequency_cm-1": 82, "symmetry": "B3u", "allowed_in": "infrared", "gruneisen_parameter": -0.3, "slope_cm-1_per_GPa": -0.6, "kinetic_energy_and_motion": "O 52%, Mo 45%"}, {"frequency_cm-1": 84, "symmetry": "B2g", "allowed_in": "Raman", "gruneisen_parameter": null, "slope_cm-1_per_GPa": null, "kinetic_energy_and_motion": "O 59%, Mo 39%"}, {"frequency_cm-1": 87, "symmetry": "B1g", "allowed_in": "Raman", "gruneisen_parameter": 0.1, "slope_cm-1_per_GPa": 0.1, "kinetic_energy_and_motion": "O 60%, Mo 36%"}, {"frequency_cm-1": 88, "symmetry": "Au", "allowed_in": "neither Raman nor infrared", "gruneisen_parameter": -0.7, "slope_cm-1_per_GPa": -1.3, "kinetic_energy_and_motion": "Mo 46%, O 42%"}, {"frequency_cm-1": 93, "symmetry": "B3g", "allowed_in": "Raman", "gruneisen_parameter": null, "slope_cm-1_per_GPa": null, "kinetic_energy_and_motion": "O 84%"}, {"frequency_cm-1": 94, "symmetry": "B2g", "allowed_in": "Raman", "gruneisen_parameter": null, "slope_cm-1_per_GPa": null, "kinetic_energy_and_motion": "O 95%"}, {"frequency_cm-1": 95, "symmetry": "B1g", "allowed_in": "Raman", "gruneisen_parameter": null, "slope_cm-1_per_GPa": null, "kinetic_energy_and_motion": "O 81%, Mo 16%"}, {"frequency_cm-1": 96, "symmetry": "B1u", "allowed_in": "infrared", "gruneisen_parameter": -0.7, "slope_cm-1_per_GPa": -1.3, "kinetic_energy_and_motion": "Mo 54%, O 40%"}, {"frequency_cm-1": 103, "symmetry": "B2u", "allowed_in": "infrared", "gruneisen_parameter": null, "slope_cm-1_per_GPa": null, "kinetic_energy_and_motion": "O 84%"}, {"frequency_cm-1": 106, "symmetry": "Ag", "allowed_in": "Raman", "gruneisen_parameter": 0.1, "slope_cm-1_per_GPa": 0.1, "kinetic_energy_and_motion": "O 59%, Mo 38%"}, {"frequency_cm-1": 112, "symmetry": "B3g", "allowed_in": "Raman", "gruneisen_parameter": -0.1, "slope_cm-1_per_GPa": -0.3, "kinetic_energy_and_motion": "Mo 45%, O 45%"}, {"frequency_cm-1": 114, "symmetry": "B3u", "allowed_in": "infrared", "gruneisen_parameter": 1.1, "slope_cm-1_per_GPa": 2.6, "kinetic_energy_and_motion": "O 58%, Mo 42%"}, {"frequency_cm-1": 114, "symmetry": "B2g", "allowed_in": "Raman", "gruneisen_parameter": null, "slope_cm-1_per_GPa": null, "kinetic_energy_and_motion": "O 82%, Mo 16%"}, {"frequency_cm-1": 116, "symmetry": "B3g", "allowed_in": "Raman", "gruneisen_parameter": 0.9, "slope_cm-1_per_GPa": 2.1, "kinetic_energy_and_motion": "O 48%, Mo 48%"}, {"frequency_cm-1": 123, "symmetry": "B1u", "allowed_in": "infrared", "gruneisen_parameter": 1.4, "slope_cm-1_per_GPa": 3.5, "kinetic_energy_and_motion": "O 56%, Mo 41%"}, {"frequency_cm-1": 127, "symmetry": "Ag", "allowed_in": "Raman", "gruneisen_parameter": null, "slope_cm-1_per_GPa": null, "kinetic_energy_and_motion": "O 70%, Mo 19%"}, {"frequency_cm-1": 127, "symmetry": "B1g", "allowed_in": "Raman", "gruneisen_parameter": 1.1, "slope_cm-1_per_GPa": 2.8, "kinetic_energy_and_motion": "Mo 53%, O 44%"}, {"frequency_cm-1": 131, "symmetry": "Au", "allowed_in": "neither Raman nor infrared", "gruneisen_parameter": 1.3, "slope_cm-1_per_GPa": 3.5, "kinetic_energy_and_motion": "O 49%, Mo 46%"}, {"frequency_cm-1": 137, "symmetry": "B2u", "allowed_in": "infrared", "gruneisen_parameter": 0.3, "slope_cm-1_per_GPa": 0.7, "kinetic_energy_and_motion": "O 56%, Mo 44%"}, {"frequency_cm-1": 140, "symmetry": "Ag", "allowed_in": "Raman", "gruneisen_parameter": 2.1, "slope_cm-1_per_GPa": 6.0, "kinetic_energy_and_motion": "O 59%, Mo 35%"}, {"frequency_cm-1": 142, "symmetry": "B3u", "allowed_in": "infrared", "gruneisen_parameter": -1.1, "slope_cm-1_per_GPa": -3.3, "kinetic_energy_and_motion": "O 55%, Mo 38%"}, {"frequency_cm-1": 143, "symmetry": "Au", "allowed_in": "neither Raman nor infrared", "gruneisen_parameter": -0.2, "slope_cm-1_per_GPa": -0.5, "kinetic_energy_and_motion": "O 76%, Mo 23%"}, {"frequency_cm-1": 144, "symmetry": "B2g", "allowed_in": "Raman", "gruneisen_parameter": 1.5, "slope_cm-1_per_GPa": 4.4, "kinetic_energy_and_motion": "Mo 57%, O 43%"}, {"frequency_cm-1": 149, "symmetry": "B1u", "allowed_in": "infrared", "gruneisen_parameter": -0.2, "slope_cm-1_per_GPa": -0.6, "kinetic_energy_and_motion": "O 50%, Mo 48%"}, {"frequency_cm-1": 149, "symmetry": "B1g", "allowed_in": "Raman", "gruneisen_parameter": -0.4, "slope_cm-1_per_GPa": -1.1, "kinetic_energy_and_motion": "O 68%, Mo 28%"}, {"frequency_cm-1": 154, "symmetry": "B3g", "allowed_in": "Raman", "gruneisen_parameter": 0.4, "slope_cm-1_per_GPa": 1.3, "kinetic_energy_and_motion": "Mo 52%, O 41%"}, {"frequency_cm-1": 158, "symmetry": "B3u", "allowed_in": "infrared", "gruneisen_parameter": -0.7, "slope_cm-1_per_GPa": -2.1, "kinetic_energy_and_motion": "O 74%, Mo 26%"}, {"frequency_cm-1": 159, "symmetry": "Ag", "allowed_in": "Raman", "gruneisen_parameter": 0.4, "slope_cm-1_per_GPa": 1.4, "kinetic_energy_and_motion": "Mo 55%, O 34%"}, {"frequency_cm-1": 160, "symmetry": "B2u", "allowed_in": "infrared", "gruneisen_parameter": 0.7, "slope_cm-1_per_GPa": 2.2, "kinetic_energy_and_motion": "Mo 58%, O 35%"}, {"frequency_cm-1": 163, "symmetry": "Au", "allowed_in": "neither Raman nor infrared", "gruneisen_parameter": 0.7, "slope_cm-1_per_GPa": 2.3, "kinetic_energy_and_motion": "O 62%, Mo 31%"}, {"frequency_cm-1": 163, "symmetry": "B1g", "allowed_in": "Raman", "gruneisen_parameter": -0.1, "slope_cm-1_per_GPa": -0.2, "kinetic_energy_and_motion": "Mo 56%, O 32%"}, {"frequency_cm-1": 164, "symmetry": "B2g", "allowed_in": "Raman", "gruneisen_parameter": -0.1, "slope_cm-1_per_GPa": -0.5, "kinetic_energy_and_motion": "Mo 64%, O 24%"}, {"frequency_cm-1": 173, "symmetry": "B1g", "allowed_in": "Raman", "gruneisen_parameter": 0.65, "slope_cm-1_per_GPa": 2.3, "kinetic_energy_and_motion": "O 51%, Mo 41%"}, {"frequency_cm-1": 176, "symmetry": "Ag", "allowed_in": "Raman", "gruneisen_parameter": 0.82, "slope_cm-1_per_GPa": 2.9, "kinetic_energy_and_motion": "O 58%, Mo 36%"}, {"frequency_cm-1": 178, "symmetry": "B1u", "allowed_in": "infrared", "gruneisen_parameter": -1.01, "slope_cm-1_per_GPa": -3.6, "kinetic_energy_and_motion": "O 80%, Mo 19%"}, {"frequency_cm-1": 180, "symmetry": "B2u", "allowed_in": "infrared", "gruneisen_parameter": -0.38, "slope_cm-1_per_GPa": -1.4, "kinetic_energy_and_motion": "O 69%, Mo 28%"}, {"frequency_cm-1": 182, "symmetry": "B1g", "allowed_in": "Raman", "gruneisen_parameter": 0.11, "slope_cm-1_per_GPa": 0.4, "kinetic_energy_and_motion": "O 53%, Mo 45%"}, {"frequency_cm-1": 189, "symmetry": "B2g", "allowed_in": "Raman", "gruneisen_parameter": 0.58, "slope_cm-1_per_GPa": 2.2, "kinetic_energy_and_motion": "O 77%, Mo 22%"}, {"frequency_cm-1": 192, "symmetry": "B3g", "allowed_in": "Raman", "gruneisen_parameter": 1.32, "slope_cm-1_per_GPa": 5.1, "kinetic_energy_and_motion": "O 66%, Mo 33%"}, {"frequency_cm-1": 195, "symmetry": "Au", "allowed_in": "neither Raman nor infrared", "gruneisen_parameter": -0.03, "slope_cm-1_per_GPa": -0.1, "kinetic_energy_and_motion": "O 73%, Mo 25%"}, {"frequency_cm-1": 201, "symmetry": "B2u", "allowed_in": "infrared", "gruneisen_parameter": 0.2, "slope_cm-1_per_GPa": 0.8, "kinetic_energy_and_motion": "O 64%, Mo 31%"}, {"frequency_cm-1": 210, "symmetry": "B1u", "allowed_in": "infrared", "gruneisen_parameter": 0.08, "slope_cm-1_per_GPa": 0.4, "kinetic_energy_and_motion": "O 92%"}, {"frequency_cm-1": 212, "symmetry": "B2g", "allowed_in": "Raman", "gruneisen_parameter": 0.48, "slope_cm-1_per_GPa": 2.1, "kinetic_energy_and_motion": "Mo 51%, O 45%"}, {"frequency_cm-1": 213, "symmetry": "B3u", "allowed_in": "infrared", "gruneisen_parameter": 0.13, "slope_cm-1_per_GPa": 0.6, "kinetic_energy_and_motion": "O 70%, Mo 29%"}, {"frequency_cm-1": 215, "symmetry": "Ag", "allowed_in": "Raman", "gruneisen_parameter": 0.91, "slope_cm-1_per_GPa": 4.0, "kinetic_energy_and_motion": "O 77%, Mo 23%"}, {"frequency_cm-1": 216, "symmetry": "B3g", "allowed_in": "Raman", "gruneisen_parameter": 0.54, "slope_cm-1_per_GPa": 2.4, "kinetic_energy_and_motion": "O 78%, Mo 17%"}, {"frequency_cm-1": 222, "symmetry": "B1g", "allowed_in": "Raman", "gruneisen_parameter": -1.07, "slope_cm-1_per_GPa": -4.8, "kinetic_energy_and_motion": "O 59%, Mo 38%"}, {"frequency_cm-1": 222, "symmetry": "B3u", "allowed_in": "infrared", "gruneisen_parameter": -0.38, "slope_cm-1_per_GPa": -1.7, "kinetic_energy_and_motion": "O 92%"}, {"frequency_cm-1": 225, "symmetry": "B1u", "allowed_in": "infrared", "gruneisen_parameter": -0.25, "slope_cm-1_per_GPa": -1.1, "kinetic_energy_and_motion": "O 81%, Mo 18%"}, {"frequency_cm-1": 231, "symmetry": "Au", "allowed_in": "neither Raman nor infrared", "gruneisen_parameter": -0.86, "slope_cm-1_per_GPa": -4.0, "kinetic_energy_and_motion": "O 78%, Mo 19%"}, {"frequency_cm-1": 235, "symmetry": "B3g", "allowed_in": "Raman", "gruneisen_parameter": 0.38, "slope_cm-1_per_GPa": 1.8, "kinetic_energy_and_motion": "O 53%, Mo 44%"}, {"frequency_cm-1": 240, "symmetry": "B3u", "allowed_in": "infrared", "gruneisen_parameter": 1.04, "slope_cm-1_per_GPa": 5.0, "kinetic_energy_and_motion": "O 88%"}, {"frequency_cm-1": 242, "symmetry": "B2u", "allowed_in": "infrared", "gruneisen_parameter": 0.52, "slope_cm-1_per_GPa": 2.5, "kinetic_energy_and_motion": "O 83%"}, {"frequency_cm-1": 244, "symmetry": "B2g", "allowed_in": "Raman", "gruneisen_parameter": 0.62, "slope_cm-1_per_GPa": 3.1, "kinetic_energy_and_motion": "O 77%, Mo 20%"}, {"frequency_cm-1": 247, "symmetry": "B3g", "allowed_in": "Raman", "gruneisen_parameter": -0.67, "slope_cm-1_per_GPa": -3.3, "kinetic_energy_and_motion": "O 86%"}, {"frequency_cm-1": 247, "symmetry": "Ag", "allowed_in": "Raman", "gruneisen_parameter": -0.26, "slope_cm-1_per_GPa": -1.3, "kinetic_energy_and_motion": "O 86%"}, {"frequency_cm-1": 248, "symmetry": "Au", "allowed_in": "neither Raman nor infrared", "gruneisen_parameter": 1.56, "slope_cm-1_per_GPa": 7.8, "kinetic_energy_and_motion": "O 84%"}, {"frequency_cm-1": 253, "symmetry": "B1u", "allowed_in": "infrared", "gruneisen_parameter": 0.04, "slope_cm-1_per_GPa": 0.2, "kinetic_energy_and_motion": "O 73%, Mo 24%"}, {"frequency_cm-1": 267, "symmetry": "B2u", "allowed_in": "infrared", "gruneisen_parameter": 0.15, "slope_cm-1_per_GPa": 0.8, "kinetic_energy_and_motion": "O 95%"}, {"frequency_cm-1": 272, "symmetry": "B1g", "allowed_in": "Raman", "gruneisen_parameter": 0.69, "slope_cm-1_per_GPa": 3.8, "kinetic_energy_and_motion": "O 94%"}, {"frequency_cm-1": 274, "symmetry": "B3u", "allowed_in": "infrared", "gruneisen_parameter": 0.38, "slope_cm-1_per_GPa": 2.1, "kinetic_energy_and_motion": "O 85%"}, {"frequency_cm-1": 278, "symmetry": "B2g", "allowed_in": "Raman", "gruneisen_parameter": 0.07, "slope_cm-1_per_GPa": 0.4, "kinetic_energy_and_motion": "O 70%, Al 20%"}, {"frequency_cm-1": 279, "symmetry": "Au", "allowed_in": "neither Raman nor infrared", "gruneisen_parameter": -0.32, "slope_cm-1_per_GPa": -1.8, "kinetic_energy_and_motion": "O 77%, Mo 17%"}, {"frequency_cm-1": 280, "symmetry": "B1u", "allowed_in": "infrared", "gruneisen_parameter": 0.04, "slope_cm-1_per_GPa": 0.2, "kinetic_energy_and_motion": "O 78%"}, {"frequency_cm-1": 285, "symmetry": "B2u", "allowed_in": "infrared", "gruneisen_parameter": 0.23, "slope_cm-1_per_GPa": 1.3, "kinetic_energy_and_motion": "O 78%"}, {"frequency_cm-1": 285, "symmetry": "Ag", "allowed_in": "Raman", "gruneisen_parameter": 0.1, "slope_cm-1_per_GPa": 0.6, "kinetic_energy_and_motion": "O 81%, Mo 15%"}, {"frequency_cm-1": 285, "symmetry": "Au", "allowed_in": "neither Raman nor infrared", "gruneisen_parameter": -0.51, "slope_cm-1_per_GPa": -2.9, "kinetic_energy_and_motion": "O 88%"}, {"frequency_cm-1": 289, "symmetry": "B2g", "allowed_in": "Raman", "gruneisen_parameter": 0.33, "slope_cm-1_per_GPa": 1.9, "kinetic_energy_and_motion": "O 79%, Al 18%"}, {"frequency_cm-1": 292, "symmetry": "B1u", "allowed_in": "infrared", "gruneisen_parameter": 0.02, "slope_cm-1_per_GPa": 0.1, "kinetic_energy_and_motion": "O 79%"}, {"frequency_cm-1": 292, "symmetry": "B2u", "allowed_in": "infrared", "gruneisen_parameter": -0.06, "slope_cm-1_per_GPa": -0.3, "kinetic_energy_and_motion": "O 91%"}, {"frequency_cm-1": 294, "symmetry": "B3g", "allowed_in": "Raman", "gruneisen_parameter": -0.48, "slope_cm-1_per_GPa": -2.8, "kinetic_energy_and_motion": "O 82%"}, {"frequency_cm-1": 294, "symmetry": "B3u", "allowed_in": "infrared", "gruneisen_parameter": -0.44, "slope_cm-1_per_GPa": -2.6, "kinetic_energy_and_motion": "O 72%, Mo 18%"}, {"frequency_cm-1": 296, "symmetry": "B3u", "allowed_in": "infrared", "gruneisen_parameter": 0.12, "slope_cm-1_per_GPa": 0.7, "kinetic_energy_and_motion": "O 80%"}, {"frequency_cm-1": 300, "symmetry": "B1g", "allowed_in": "Raman", "gruneisen_parameter": -0.38, "slope_cm-1_per_GPa": -2.3, "kinetic_energy_and_motion": "O 79%"}, {"frequency_cm-1": 303, "symmetry": "Ag", "allowed_in": "Raman", "gruneisen_parameter": -0.22, "slope_cm-1_per_GPa": -1.3, "kinetic_energy_and_motion": "O 78%"}, {"frequency_cm-1": 307, "symmetry": "Ag", "allowed_in": "Raman", "gruneisen_parameter": -0.15, "slope_cm-1_per_GPa": -0.9, "kinetic_energy_and_motion": "O 88%"}, {"frequency_cm-1": 308, "symmetry": "B1g", "allowed_in": "Raman", "gruneisen_parameter": 0.03, "slope_cm-1_per_GPa": 0.2, "kinetic_energy_and_motion": "O 78%, Mo 20%"}, {"frequency_cm-1": 308, "symmetry": "B1u", "allowed_in": "infrared", "gruneisen_parameter": -0.12, "slope_cm-1_per_GPa": -0.7, "kinetic_energy_and_motion": "O 85%"}, {"frequency_cm-1": 309, "symmetry": "B3u", "allowed_in": "infrared", "gruneisen_parameter": -0.33, "slope_cm-1_per_GPa": -2.1, "kinetic_energy_and_motion": "O 78%, Mo 17%"}, {"frequency_cm-1": 310, "symmetry": "B2u", "allowed_in": "infrared", "gruneisen_parameter": 0.45, "slope_cm-1_per_GPa": 2.8, "kinetic_energy_and_motion": "O 76%, Al 18%"}, {"frequency_cm-1": 313, "symmetry": "B1u", "allowed_in": "infrared", "gruneisen_parameter": -0.16, "slope_cm-1_per_GPa": -1.0, "kinetic_energy_and_motion": "O 80%, Mo 19%"}, {"frequency_cm-1": 317, "symmetry": "B2u", "allowed_in": "infrared", "gruneisen_parameter": -0.26, "slope_cm-1_per_GPa": -1.7, "kinetic_energy_and_motion": "O 69%, Mo 29%"}, {"frequency_cm-1": 320, "symmetry": "B3g", "allowed_in": "Raman", "gruneisen_parameter": -0.4, "slope_cm-1_per_GPa": -2.6, "kinetic_energy_and_motion": "O 74%"}, {"frequency_cm-1": 321, "symmetry": "B2g", "allowed_in": "Raman", "gruneisen_parameter": -0.11, "slope_cm-1_per_GPa": -0.7, "kinetic_energy_and_motion": "O 83%"}, {"frequency_cm-1": 322, "symmetry": "B1u", "allowed_in": "infrared", "gruneisen_parameter": 0.43, "slope_cm-1_per_GPa": 2.8, "kinetic_energy_and_motion": "O 93%"}, {"frequency_cm-1": 324, "symmetry": "B3g", "allowed_in": "Raman", "gruneisen_parameter": 0.3, "slope_cm-1_per_GPa": 2.0, "kinetic_energy_and_motion": "O 81%"}, {"frequency_cm-1": 329, "symmetry": "Au", "allowed_in": "neither Raman nor infrared", "gruneisen_parameter": 0.22, "slope_cm-1_per_GPa": 1.5, "kinetic_energy_and_motion": "O 77%"}, {"frequency_cm-1": 329, "symmetry": "Ag", "allowed_in": "Raman", "gruneisen_parameter": 0.09, "slope_cm-1_per_GPa": 0.6, "kinetic_energy_and_motion": "O 88%"}, {"frequency_cm-1": 330, "symmetry": "B1g", "allowed_in": "Raman", "gruneisen_parameter": 0.09, "slope_cm-1_per_GPa": 0.6, "kinetic_energy_and_motion": "O 65%, Al 32%"}, {"frequency_cm-1": 335, "symmetry": "Au", "allowed_in": "neither Raman nor infrared", "gruneisen_parameter": 0.02, "slope_cm-1_per_GPa": 0.1, "kinetic_energy_and_motion": "O 83%"}, {"frequency_cm-1": 341, "symmetry": "B1u", "allowed_in": "infrared", "gruneisen_parameter": 0.39, "slope_cm-1_per_GPa": 2.7, "kinetic_energy_and_motion": "O 73%, Al 16%"}, {"frequency_cm-1": 343, "symmetry": "B3g", "allowed_in": "Raman", "gruneisen_parameter": 0.06, "slope_cm-1_per_GPa": 0.4, "kinetic_energy_and_motion": "O 79%, Mo 16%"}, {"frequency_cm-1": 345, "symmetry": "B3u", "allowed_in": "infrared", "gruneisen_parameter": 0.02, "slope_cm-1_per_GPa": 0.1, "kinetic_energy_and_motion": "O 73%, Al 23%"}, {"frequency_cm-1": 346, "symmetry": "Au", "allowed_in": "neither Raman nor infrared", "gruneisen_parameter": 0.03, "slope_cm-1_per_GPa": 0.2, "kinetic_energy_and_motion": "O 86%"}, {"frequency_cm-1": 346, "symmetry": "B2u", "allowed_in": "infrared", "gruneisen_parameter": 0.52, "slope_cm-1_per_GPa": 3.6, "kinetic_energy_and_motion": "O 84%"}, {"frequency_cm-1": 351, "symmetry": "B3u", "allowed_in": "infrared", "gruneisen_parameter": 0.09, "slope_cm-1_per_GPa": 0.6, "kinetic_energy_and_motion": "O 87%"}, {"frequency_cm-1": 354, "symmetry": "B1u", "allowed_in": "infrared", "gruneisen_parameter": 0.39, "slope_cm-1_per_GPa": 2.8, "kinetic_energy_and_motion": "O 70%, Al 25%"}, {"frequency_cm-1": 355, "symmetry": "B1g", "allowed_in": "Raman", "gruneisen_parameter": 0.16, "slope_cm-1_per_GPa": 1.2, "kinetic_energy_and_motion": "O 78%"}, {"frequency_cm-1": 356, "symmetry": "B2g", "allowed_in": "Raman", "gruneisen_parameter": 0.03, "slope_cm-1_per_GPa": 0.2, "kinetic_energy_and_motion": "O 83%"}, {"frequency_cm-1": 357, "symmetry": "B1g", "allowed_in": "Raman", "gruneisen_parameter": 0.25, "slope_cm-1_per_GPa": 1.8, "kinetic_energy_and_motion": "O 80%"}, {"frequency_cm-1": 362, "symmetry": "B2g", "allowed_in": "Raman", "gruneisen_parameter": 0.0, "slope_cm-1_per_GPa": 0.0, "kinetic_energy_and_motion": "O 89%"}, {"frequency_cm-1": 364, "symmetry": "Au", "allowed_in": "neither Raman nor infrared", "gruneisen_parameter": 0.51, "slope_cm-1_per_GPa": 3.7, "kinetic_energy_and_motion": "O 90%"}, {"frequency_cm-1": 364, "symmetry": "B3g", "allowed_in": "Raman", "gruneisen_parameter": 0.08, "slope_cm-1_per_GPa": 0.6, "kinetic_energy_and_motion": "O 74%, Al 22%"}, {"frequency_cm-1": 364, "symmetry": "B2u", "allowed_in": "infrared", "gruneisen_parameter": -0.18, "slope_cm-1_per_GPa": -1.3, "kinetic_energy_and_motion": "O 80%"}, {"frequency_cm-1": 368, "symmetry": "Ag", "allowed_in": "Raman", "gruneisen_parameter": 0.28, "slope_cm-1_per_GPa": 2.1, "kinetic_energy_and_motion": "O 85%"}, {"frequency_cm-1": 370, "symmetry": "B2g", "allowed_in": "Raman", "gruneisen_parameter": 0.72, "slope_cm-1_per_GPa": 5.4, "kinetic_energy_and_motion": "O 93%"}, {"frequency_cm-1": 372, "symmetry": "B1g", "allowed_in": "Raman", "gruneisen_parameter": 0.12, "slope_cm-1_per_GPa": 0.9, "kinetic_energy_and_motion": "O 91%"}, {"frequency_cm-1": 373, "symmetry": "B3u", "allowed_in": "infrared", "gruneisen_parameter": 0.34, "slope_cm-1_per_GPa": 2.5, "kinetic_energy_and_motion": "O 51%, Al 41%"}, {"frequency_cm-1": 376, "symmetry": "B3g", "allowed_in": "Raman", "gruneisen_parameter": 0.4, "slope_cm-1_per_GPa": 3.1, "kinetic_energy_and_motion": "O 77%"}, {"frequency_cm-1": 380, "symmetry": "Ag", "allowed_in": "Raman", "gruneisen_parameter": 0.49, "slope_cm-1_per_GPa": 3.8, "kinetic_energy_and_motion": "O 92%"}, {"frequency_cm-1": 387, "symmetry": "Ag", "allowed_in": "Raman", "gruneisen_parameter": 0.25, "slope_cm-1_per_GPa": 1.9, "kinetic_energy_and_motion": "O 83%"}, {"frequency_cm-1": 388, "symmetry": "B2g", "allowed_in": "Raman", "gruneisen_parameter": 0.21, "slope_cm-1_per_GPa": 1.6, "kinetic_energy_and_motion": "O 89%"}, {"frequency_cm-1": 389, "symmetry": "Au", "allowed_in": "neither Raman nor infrared", "gruneisen_parameter": 0.59, "slope_cm-1_per_GPa": 4.6, "kinetic_energy_and_motion": "O 75%, Al 18%"}, {"frequency_cm-1": 394, "symmetry": "B2u", "allowed_in": "infrared", "gruneisen_parameter": 0.49, "slope_cm-1_per_GPa": 3.9, "kinetic_energy_and_motion": "O 91%"}, {"frequency_cm-1": 394, "symmetry": "B2g", "allowed_in": "Raman", "gruneisen_parameter": 0.27, "slope_cm-1_per_GPa": 2.1, "kinetic_energy_and_motion": "O 94%"}, {"frequency_cm-1": 395, "symmetry": "Ag", "allowed_in": "Raman", "gruneisen_parameter": 0.4, "slope_cm-1_per_GPa": 3.2, "kinetic_energy_and_motion": "O 87%"}, {"frequency_cm-1": 395, "symmetry": "B3g", "allowed_in": "Raman", "gruneisen_parameter": 0.46, "slope_cm-1_per_GPa": 3.6, "kinetic_energy_and_motion": "O 88%"}, {"frequency_cm-1": 396, "symmetry": "B1g", "allowed_in": "Raman", "gruneisen_parameter": 0.43, "slope_cm-1_per_GPa": 3.5, "kinetic_energy_and_motion": "O 82%"}, {"frequency_cm-1": 397, "symmetry": "B3u", "allowed_in": "infrared", "gruneisen_parameter": 0.31, "slope_cm-1_per_GPa": 2.5, "kinetic_energy_and_motion": "O 74%, Mo 18%"}, {"frequency_cm-1": 400, "symmetry": "B2u", "allowed_in": "infrared", "gruneisen_parameter": 0.44, "slope_cm-1_per_GPa": 3.5, "kinetic_energy_and_motion": "O 85%"}, {"frequency_cm-1": 406, "symmetry": "B1u", "allowed_in": "infrared", "gruneisen_parameter": 0.28, "slope_cm-1_per_GPa": 2.3, "kinetic_energy_and_motion": "O 57%, Al 27%, Mo 16%"}, {"frequency_cm-1": 409, "symmetry": "Au", "allowed_in": "neither Raman nor infrared", "gruneisen_parameter": 0.26, "slope_cm-1_per_GPa": 2.1, "kinetic_energy_and_motion": "O 70%, Al 21%"}, {"frequency_cm-1": 427, "symmetry": "B3g", "allowed_in": "Raman", "gruneisen_parameter": 1.24, "slope_cm-1_per_GPa": 10.7, "kinetic_energy_and_motion": "Al 71%, O 21%; stretches Al–O"}, {"frequency_cm-1": 431, "symmetry": "B3u", "allowed_in": "infrared", "gruneisen_parameter": 1.23, "slope_cm-1_per_GPa": 10.7, "kinetic_energy_and_motion": "Al 57%, O 34%; stretches Al–O"}, {"frequency_cm-1": 435, "symmetry": "B2u", "allowed_in": "infrared", "gruneisen_parameter": 1.37, "slope_cm-1_per_GPa": 12.0, "kinetic_energy_and_motion": "Al 67%, O 26%; stretches Al–O"}, {"frequency_cm-1": 436, "symmetry": "Au", "allowed_in": "neither Raman nor infrared", "gruneisen_parameter": 1.17, "slope_cm-1_per_GPa": 10.3, "kinetic_energy_and_motion": "Al 54%, O 39%; stretches Al–O"}, {"frequency_cm-1": 439, "symmetry": "Ag", "allowed_in": "Raman", "gruneisen_parameter": 1.21, "slope_cm-1_per_GPa": 10.7, "kinetic_energy_and_motion": "Al 66%, O 23%; stretches Al–O"}, {"frequency_cm-1": 439, "symmetry": "B3g", "allowed_in": "Raman", "gruneisen_parameter": 1.47, "slope_cm-1_per_GPa": 13.0, "kinetic_energy_and_motion": "Al 63%, O 32%; stretches Al–O"}, {"frequency_cm-1": 441, "symmetry": "B1u", "allowed_in": "infrared", "gruneisen_parameter": 1.42, "slope_cm-1_per_GPa": 12.6, "kinetic_energy_and_motion": "Al 53%, O 37%; stretches Al–O"}, {"frequency_cm-1": 443, "symmetry": "B1g", "allowed_in": "Raman", "gruneisen_parameter": 1.48, "slope_cm-1_per_GPa": 13.3, "kinetic_energy_and_motion": "Al 62%, O 32%; stretches Al–O"}, {"frequency_cm-1": 443, "symmetry": "Au", "allowed_in": "neither Raman nor infrared", "gruneisen_parameter": 1.44, "slope_cm-1_per_GPa": 12.9, "kinetic_energy_and_motion": "Al 52%, O 42%; stretches Al–O"}, {"frequency_cm-1": 443, "symmetry": "B3u", "allowed_in": "infrared", "gruneisen_parameter": 1.47, "slope_cm-1_per_GPa": 13.1, "kinetic_energy_and_motion": "Al 59%, O 35%; stretches Al–O"}, {"frequency_cm-1": 444, "symmetry": "Ag", "allowed_in": "Raman", "gruneisen_parameter": 1.49, "slope_cm-1_per_GPa": 13.3, "kinetic_energy_and_motion": "Al 55%, O 41%; stretches Al–O"}, {"frequency_cm-1": 447, "symmetry": "B2g", "allowed_in": "Raman", "gruneisen_parameter": 1.45, "slope_cm-1_per_GPa": 13.0, "kinetic_energy_and_motion": "Al 61%, O 34%; stretches Al–O"}, {"frequency_cm-1": 454, "symmetry": "B2u", "allowed_in": "infrared", "gruneisen_parameter": 1.03, "slope_cm-1_per_GPa": 9.4, "kinetic_energy_and_motion": "Al 55%, O 41%; stretches Al–O"}, {"frequency_cm-1": 459, "symmetry": "B1g", "allowed_in": "Raman", "gruneisen_parameter": 0.96, "slope_cm-1_per_GPa": 8.9, "kinetic_energy_and_motion": "Al 59%, O 33%; stretches Al–O"}, {"frequency_cm-1": 460, "symmetry": "B1u", "allowed_in": "infrared", "gruneisen_parameter": 1.34, "slope_cm-1_per_GPa": 12.4, "kinetic_energy_and_motion": "O 46%, Al 41%; stretches Al–O"}, {"frequency_cm-1": 467, "symmetry": "B1g", "allowed_in": "Raman", "gruneisen_parameter": 1.19, "slope_cm-1_per_GPa": 11.2, "kinetic_energy_and_motion": "Al 56%, O 40%; stretches Al–O"}, {"frequency_cm-1": 470, "symmetry": "Ag", "allowed_in": "Raman", "gruneisen_parameter": 1.03, "slope_cm-1_per_GPa": 9.8, "kinetic_energy_and_motion": "Al 69%, O 29%; stretches Al–O"}, {"frequency_cm-1": 471, "symmetry": "B3u", "allowed_in": "infrared", "gruneisen_parameter": 1.34, "slope_cm-1_per_GPa": 12.7, "kinetic_energy_and_motion": "O 47%, Al 45%; stretches Al–O"}, {"frequency_cm-1": 474, "symmetry": "B2g", "allowed_in": "Raman", "gruneisen_parameter": 1.0, "slope_cm-1_per_GPa": 9.6, "kinetic_energy_and_motion": "Al 63%, O 30%; stretches Al–O"}, {"frequency_cm-1": 478, "symmetry": "Au", "allowed_in": "neither Raman nor infrared", "gruneisen_parameter": 1.11, "slope_cm-1_per_GPa": 10.7, "kinetic_energy_and_motion": "Al 65%, O 32%; stretches Al–O"}, {"frequency_cm-1": 483, "symmetry": "B3g", "allowed_in": "Raman", "gruneisen_parameter": 1.32, "slope_cm-1_per_GPa": 12.8, "kinetic_energy_and_motion": "O 48%, Al 45%; stretches Al–O"}, {"frequency_cm-1": 494, "symmetry": "B1u", "allowed_in": "infrared", "gruneisen_parameter": 0.67, "slope_cm-1_per_GPa": 6.7, "kinetic_energy_and_motion": "Al 67%, O 32%; stretches Al–O"}, {"frequency_cm-1": 509, "symmetry": "B2u", "allowed_in": "infrared", "gruneisen_parameter": 0.86, "slope_cm-1_per_GPa": 8.8, "kinetic_energy_and_motion": "Al 68%, O 31%; stretches Al–O"}, {"frequency_cm-1": 512, "symmetry": "B2g", "allowed_in": "Raman", "gruneisen_parameter": 0.82, "slope_cm-1_per_GPa": 8.5, "kinetic_energy_and_motion": "Al 67%, O 31%; stretches Al–O"}, {"frequency_cm-1": 830, "symmetry": "B1u", "allowed_in": "infrared", "gruneisen_parameter": 0.32, "slope_cm-1_per_GPa": 5.4, "kinetic_energy_and_motion": "O 81%, Mo 19%; stretches Mo–O"}, {"frequency_cm-1": 830, "symmetry": "B3g", "allowed_in": "Raman", "gruneisen_parameter": 0.42, "slope_cm-1_per_GPa": 7.1, "kinetic_energy_and_motion": "O 80%, Mo 20%; stretches Mo–O"}, {"frequency_cm-1": 832, "symmetry": "Ag", "allowed_in": "Raman", "gruneisen_parameter": 0.35, "slope_cm-1_per_GPa": 5.9, "kinetic_energy_and_motion": "O 81%, Mo 19%; stretches Mo–O"}, {"frequency_cm-1": 834, "symmetry": "B2g", "allowed_in": "Raman", "gruneisen_parameter": 0.37, "slope_cm-1_per_GPa": 6.2, "kinetic_energy_and_motion": "O 81%, Mo 19%; stretches Mo–O"}, {"frequency_cm-1": 835, "symmetry": "B3u", "allowed_in": "infrared", "gruneisen_parameter": 0.36, "slope_cm-1_per_GPa": 6.0, "kinetic_energy_and_motion": "O 81%, Mo 19%; stretches Mo–O"}, {"frequency_cm-1": 838, "symmetry": "B1g", "allowed_in": "Raman", "gruneisen_parameter": 0.41, "slope_cm-1_per_GPa": 6.9, "kinetic_energy_and_motion": "O 80%, Mo 20%; stretches Mo–O"}, {"frequency_cm-1": 841, "symmetry": "B2u", "allowed_in": "infrared", "gruneisen_parameter": 0.4, "slope_cm-1_per_GPa": 6.8, "kinetic_energy_and_motion": "O 81%, Mo 19%; stretches Mo–O"}, {"frequency_cm-1": 844, "symmetry": "B1u", "allowed_in": "infrared", "gruneisen_parameter": 0.4, "slope_cm-1_per_GPa": 6.8, "kinetic_energy_and_motion": "O 80%, Mo 19%; stretches Mo–O"}, {"frequency_cm-1": 846, "symmetry": "Ag", "allowed_in": "Raman", "gruneisen_parameter": 0.35, "slope_cm-1_per_GPa": 5.9, "kinetic_energy_and_motion": "O 81%, Mo 19%; stretches Mo–O"}, {"frequency_cm-1": 846, "symmetry": "Au", "allowed_in": "neither Raman nor infrared", "gruneisen_parameter": 0.28, "slope_cm-1_per_GPa": 4.7, "kinetic_energy_and_motion": "O 80%, Mo 20%; stretches Mo–O"}, {"frequency_cm-1": 861, "symmetry": "B1g", "allowed_in": "Raman", "gruneisen_parameter": 0.51, "slope_cm-1_per_GPa": 8.9, "kinetic_energy_and_motion": "O 81%, Mo 19%; stretches Mo–O"}, {"frequency_cm-1": 880, "symmetry": "B2g", "allowed_in": "Raman", "gruneisen_parameter": 0.33, "slope_cm-1_per_GPa": 5.9, "kinetic_energy_and_motion": "O 82%, Mo 18%; stretches Mo–O"}, {"frequency_cm-1": 883, "symmetry": "B3g", "allowed_in": "Raman", "gruneisen_parameter": 0.3, "slope_cm-1_per_GPa": 5.3, "kinetic_energy_and_motion": "O 83%, Mo 17%; stretches Mo–O"}, {"frequency_cm-1": 886, "symmetry": "B3u", "allowed_in": "infrared", "gruneisen_parameter": 0.24, "slope_cm-1_per_GPa": 4.2, "kinetic_energy_and_motion": "O 82%, Mo 18%; stretches Mo–O"}, {"frequency_cm-1": 888, "symmetry": "B1g", "allowed_in": "Raman", "gruneisen_parameter": 0.25, "slope_cm-1_per_GPa": 4.5, "kinetic_energy_and_motion": "O 83%, Mo 17%; stretches Mo–O"}, {"frequency_cm-1": 890, "symmetry": "B2u", "allowed_in": "infrared", "gruneisen_parameter": 0.35, "slope_cm-1_per_GPa": 6.2, "kinetic_energy_and_motion": "O 83%, Mo 17%; stretches Mo–O"}, {"frequency_cm-1": 891, "symmetry": "B1u", "allowed_in": "infrared", "gruneisen_parameter": 0.24, "slope_cm-1_per_GPa": 4.3, "kinetic_energy_and_motion": "O 83%, Mo 17%; stretches Mo–O"}, {"frequency_cm-1": 894, "symmetry": "B2u", "allowed_in": "infrared", "gruneisen_parameter": 0.22, "slope_cm-1_per_GPa": 4.0, "kinetic_energy_and_motion": "O 82%, Mo 17%; stretches Mo–O"}, {"frequency_cm-1": 895, "symmetry": "Ag", "allowed_in": "Raman", "gruneisen_parameter": 0.3, "slope_cm-1_per_GPa": 5.4, "kinetic_energy_and_motion": "O 83%, Mo 17%; stretches Mo–O"}, {"frequency_cm-1": 895, "symmetry": "Au", "allowed_in": "neither Raman nor infrared", "gruneisen_parameter": 0.21, "slope_cm-1_per_GPa": 3.8, "kinetic_energy_and_motion": "O 83%, Mo 17%; stretches Mo–O"}, {"frequency_cm-1": 898, "symmetry": "B2g", "allowed_in": "Raman", "gruneisen_parameter": 0.31, "slope_cm-1_per_GPa": 5.7, "kinetic_energy_and_motion": "O 82%, Mo 17%; stretches Mo–O"}, {"frequency_cm-1": 899, "symmetry": "B3u", "allowed_in": "infrared", "gruneisen_parameter": 0.23, "slope_cm-1_per_GPa": 4.2, "kinetic_energy_and_motion": "O 83%, Mo 17%; stretches Mo–O"}, {"frequency_cm-1": 899, "symmetry": "B3g", "allowed_in": "Raman", "gruneisen_parameter": 0.29, "slope_cm-1_per_GPa": 5.2, "kinetic_energy_and_motion": "O 83%, Mo 17%; stretches Mo–O"}, {"frequency_cm-1": 900, "symmetry": "B1u", "allowed_in": "infrared", "gruneisen_parameter": 0.36, "slope_cm-1_per_GPa": 6.6, "kinetic_energy_and_motion": "O 83%, Mo 17%; stretches Mo–O"}, {"frequency_cm-1": 903, "symmetry": "B1g", "allowed_in": "Raman", "gruneisen_parameter": 0.3, "slope_cm-1_per_GPa": 5.4, "kinetic_energy_and_motion": "O 82%, Mo 18%; stretches Mo–O"}, {"frequency_cm-1": 909, "symmetry": "Au", "allowed_in": "neither Raman nor infrared", "gruneisen_parameter": 0.43, "slope_cm-1_per_GPa": 7.9, "kinetic_energy_and_motion": "O 83%, Mo 17%; stretches Mo–O"}, {"frequency_cm-1": 909, "symmetry": "B3u", "allowed_in": "infrared", "gruneisen_parameter": 0.45, "slope_cm-1_per_GPa": 8.3, "kinetic_energy_and_motion": "O 84%, Mo 16%; stretches Mo–O"}, {"frequency_cm-1": 913, "symmetry": "Ag", "allowed_in": "Raman", "gruneisen_parameter": 0.47, "slope_cm-1_per_GPa": 8.6, "kinetic_energy_and_motion": "O 83%, Mo 17%; stretches Mo–O"}, {"frequency_cm-1": 914, "symmetry": "B3g", "allowed_in": "Raman", "gruneisen_parameter": 0.49, "slope_cm-1_per_GPa": 9.0, "kinetic_energy_and_motion": "O 83%, Mo 17%; stretches Mo–O"}, {"frequency_cm-1": 977, "symmetry": "B3g", "allowed_in": "Raman", "gruneisen_parameter": 0.14, "slope_cm-1_per_GPa": 2.7, "kinetic_energy_and_motion": "O 94%; stretches Mo–O"}, {"frequency_cm-1": 978, "symmetry": "Au", "allowed_in": "neither Raman nor infrared", "gruneisen_parameter": 0.21, "slope_cm-1_per_GPa": 4.1, "kinetic_energy_and_motion": "O 97%; stretches Mo–O"}, {"frequency_cm-1": 986, "symmetry": "B3u", "allowed_in": "infrared", "gruneisen_parameter": 0.21, "slope_cm-1_per_GPa": 4.1, "kinetic_energy_and_motion": "O 98%; stretches Mo–O and Al–O"}, {"frequency_cm-1": 987, "symmetry": "B2g", "allowed_in": "Raman", "gruneisen_parameter": 0.34, "slope_cm-1_per_GPa": 6.8, "kinetic_energy_and_motion": "O 89%; stretches Mo–O and Al–O"}, {"frequency_cm-1": 993, "symmetry": "B2u", "allowed_in": "infrared", "gruneisen_parameter": 0.33, "slope_cm-1_per_GPa": 6.6, "kinetic_energy_and_motion": "O 98%; stretches Mo–O and Al–O"}, {"frequency_cm-1": 1002, "symmetry": "B1g", "allowed_in": "Raman", "gruneisen_parameter": 0.33, "slope_cm-1_per_GPa": 6.8, "kinetic_energy_and_motion": "O 98%; stretches Mo–O and Al–O"}, {"frequency_cm-1": 1002, "symmetry": "Ag", "allowed_in": "Raman", "gruneisen_parameter": 0.25, "slope_cm-1_per_GPa": 5.1, "kinetic_energy_and_motion": "O 98%; stretches Mo–O and Al–O"}, {"frequency_cm-1": 1004, "symmetry": "B2u", "allowed_in": "infrared", "gruneisen_parameter": 0.19, "slope_cm-1_per_GPa": 3.9, "kinetic_energy_and_motion": "O 95%; stretches Mo–O and Al–O"}, {"frequency_cm-1": 1005, "symmetry": "Au", "allowed_in": "neither Raman nor infrared", "gruneisen_parameter": 0.31, "slope_cm-1_per_GPa": 6.3, "kinetic_energy_and_motion": "O 98%; stretches Mo–O and Al–O"}, {"frequency_cm-1": 1008, "symmetry": "B2g", "allowed_in": "Raman", "gruneisen_parameter": 0.27, "slope_cm-1_per_GPa": 5.5, "kinetic_energy_and_motion": "O 97%; stretches Mo–O and Al–O"}, {"frequency_cm-1": 1009, "symmetry": "B1u", "allowed_in": "infrared", "gruneisen_parameter": 0.31, "slope_cm-1_per_GPa": 6.3, "kinetic_energy_and_motion": "O 98%; stretches Mo–O and Al–O"}, {"frequency_cm-1": 1022, "symmetry": "B3u", "allowed_in": "infrared", "gruneisen_parameter": 0.3, "slope_cm-1_per_GPa": 6.3, "kinetic_energy_and_motion": "O 88%; stretches Mo–O"}, {"frequency_cm-1": 1023, "symmetry": "Ag", "allowed_in": "Raman", "gruneisen_parameter": 0.25, "slope_cm-1_per_GPa": 5.3, "kinetic_energy_and_motion": "O 100%; stretches Mo–O and Al–O"}, {"frequency_cm-1": 1027, "symmetry": "B2g", "allowed_in": "Raman", "gruneisen_parameter": 0.28, "slope_cm-1_per_GPa": 5.8, "kinetic_energy_and_motion": "O 94%; stretches Mo–O and Al–O"}, {"frequency_cm-1": 1034, "symmetry": "B1g", "allowed_in": "Raman", "gruneisen_parameter": 0.22, "slope_cm-1_per_GPa": 4.6, "kinetic_energy_and_motion": "O 87%; stretches Mo–O"}, {"frequency_cm-1": 1035, "symmetry": "B3g", "allowed_in": "Raman", "gruneisen_parameter": 0.29, "slope_cm-1_per_GPa": 6.1, "kinetic_energy_and_motion": "O 90%; stretches Mo–O"}, {"frequency_cm-1": 1038, "symmetry": "Au", "allowed_in": "neither Raman nor infrared", "gruneisen_parameter": 0.28, "slope_cm-1_per_GPa": 5.9, "kinetic_energy_and_motion": "O 89%; stretches Mo–O"}, {"frequency_cm-1": 1040, "symmetry": "B1u", "allowed_in": "infrared", "gruneisen_parameter": 0.24, "slope_cm-1_per_GPa": 5.1, "kinetic_energy_and_motion": "O 86%; stretches Mo–O"}, {"frequency_cm-1": 1042, "symmetry": "B2u", "allowed_in": "infrared", "gruneisen_parameter": 0.3, "slope_cm-1_per_GPa": 6.4, "kinetic_energy_and_motion": "O 88%; stretches Mo–O"}], "bulk_modulus_GPa": 50, "percent_change_of_axes_for_1_percent_of_volume": {"a": 0.53, "b": 0.2, "c": 0.26}}, "structure": {"cell": {"a": 12.541, "b": 9.048, "c": 9.13}, "sites": [["Al", "8d", 0.1195, 0.2502, 0.0356], ["Mo", "4c", 0, 0.5242, 0.25], ["Mo", "8d", 0.1452, 0.1019, 0.3799], ["O", "8d", 0.0208, 0.1796, 0.4239], ["O", "8d", 0.0628, 0.3652, 0.8825], ["O", "8d", 0.0965, 0.4102, 0.1667], ["O", "8d", 0.1401, 0.0906, 0.9069], ["O", "8d", 0.1722, 0.1365, 0.1935], ["O", "8d", 0.2439, 0.1802, 0.4929]], "relaxed_in": "r²SCAN", "starting_structure": "a calculated one from the Materials Project"}, "ground_state": {"method": "r²SCAN", "program": "dft", "energy_above_hull_meV_per_atom": 0, "magnetic_order": "none"}, "notes_on_the_results": {"notes": ["The lines at 15, 58, 67, 80, 84, 93, 94, 95, 103, 114 and 127 cm⁻¹ move too unevenly on the two sides to have a single slope. Squeezing and stretching give Grüneisen parameters of −24.26 and −106.33 at 15 cm⁻¹; 2.22 and −3.15 at 58 cm⁻¹; 3.66 and −1.45 at 67 cm⁻¹; 1.21 and −1.68 at 80 cm⁻¹; 2.26 and −0.20 at 84 cm⁻¹; −0.17 and −1.86 at 93 cm⁻¹; 4.15 and −0.86 at 94 cm⁻¹; 3.86 and 0.30 at 95 cm⁻¹; 1.91 and −0.91 at 103 cm⁻¹; 1.46 and 0.09 at 114 cm⁻¹; 2.64 and 0.91 at 127 cm⁻¹. Any other figure for such a line is the mean of the two sides', and counts as no value.", "The lowest frequency is too near zero to tell whether the crystal would distort, since for such a vibration a real one under 20 cm⁻¹ can't be told from an imaginary one.", "In its harmonic spectrum, by frozen waves, a mode at Γ or on the zone's boundary is too soft, beside the calculation's noise, to be sure of its frequency or that it's real."]}, "run_times": {"this_property": ["r²SCAN relaxation in a fixed cell, 6 runs (68 atoms, 36 k-points): from 44 s (2 steps) to 81 s (5 steps) on 16 vCPUs (AMD EPYC), summing to 6.1 min.", "r²SCAN DFPT Γ-point phonons with their ground state, 3 runs (68 atoms, 8 k-points): 3.8 to 3.9 min each on 16 vCPUs (AMD EPYC), summing to 11 min.", "Together these used 4.7 vCPU-hours."]}}